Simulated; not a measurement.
{"formula": "NiAl", "space_group": "Pm-3m", "property": "the elastic constants, and the bulk, shear and Young's moduli, in HSE06", "method": {"name": "small strains in HSE06, starting from the crystal as relaxed in HSE06", "program": "dft", "run_in": "HSE06", "as_run": ["The DFT code strained the relaxed crystal in HSE06. Its stresses are corrected for a coarse k-mesh by runs of r²SCAN. r²SCAN has next to no gap there, so that correction is rough."], "in_general": "The crystal is relaxed in HSE06, with D3 dispersion if its ground state is in HSE06+D3 or has layers, chains or molecules, and strained slightly along each independent direction, in its magnetic order. Each cell's atoms are relaxed on a coarse k-mesh, and r²SCAN's change of stress on a fine one corrects for that, except in magnetic, correlated or nearly gapless insulators. The moduli are Hill's means at 0 K. The DFT code relaxes the crystal and each strained cell's atoms, and gives the stresses. Our own scripts combine them and fit the constants."}, "caution": "Some of these results are doubtful; see the notes after them.", "structure": {"cell": {"a": 2.866}, "sites": [["Ni", "1a", 0, 0, 0], ["Al", "1b", 0.5, 0.5, 0.5]], "relaxed_in": "HSE06", "starting_structure": "a measured one from the Crystallography Open Database"}, "values": {"bulk_modulus_in_HSE06_in_GPa": 172, "shear_modulus_in_HSE06_in_GPa": 82, "Young's_modulus_in_HSE06_in_GPa": 213}, "notes_on_the_results": {"notes": ["The DFT code strained the relaxed crystal in HSE06. Its stresses are corrected for a coarse k-mesh by runs of r²SCAN. r²SCAN has next to no gap there, so that correction is rough.", "Elastic constants in GPa (atoms relaxed under strains of about 2%): C₁₁ = 234, C₁₂ = 141, C₄₄ = 120.", "A polycrystal, by Hill's mean: bulk modulus 172 GPa, shear modulus 82.5 GPa, Young's modulus 213 GPa, Poisson's ratio 0.29.", "With 2,916 k-points on the coarse mesh in place of 2,048, the bulk and shear moduli are 172 and 77.0 GPa, and single strains' stiffnesses move by up to 14%.", "Held at the hybrid's lattice and not its own, and with its atoms relaxed, r²SCAN gives a bulk modulus of 176 GPa and a shear modulus of 83.7 GPa."], "on_the_method": {"caveats": ["With 2,916 k-points on the coarse mesh in place of 2,048, the bulk and shear moduli are 172 and 77.0 GPa, and single strains' stiffnesses move by up to 14%."]}}, "run_times": {"this_calculation": ["r²SCAN relaxation in a fixed cell for the elastic constants (2 atoms, 28×28×28 k-mesh, 1 step): 8 s on 4 vCPUs (AMD EPYC).", "r²SCAN relaxation in a fixed cell for the elastic constants, 2 runs (2 atoms, 28×28×28 k-mesh, 1 step): 8 to 10 s each on 16 vCPUs (AMD EPYC).", "HSE06 relaxation in a fixed cell for the elastic constants, 2 runs (2 atoms, 2,048 k-points, 1 step): 56 to 69 s each on 16 vCPUs (AMD EPYC).", "r²SCAN single point for the elastic constants, 6 runs (2 atoms): from 3 s (2,048 k-points) to 18 s (28×28×28 k-mesh) on 4 vCPUs, summing to 58 s.", "HSE06 single point for the elastic constants, 2 runs (2 atoms, 2,916 k-points): 92 s to 1.9 min each on 16 vCPUs.", "Together these used 97 vCPU-minutes."]}}